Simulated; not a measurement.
{"formula": "Sm4GaSbS9", "space_group": "Aea2", "property": "relaxed structure and ground state", "method": {"name": "LDA", "program": "our DFT code", "in_general": "The crystal is relaxed with density functional theory in our DFT code, a plane-wave PAW code, using LDA, the local density approximation, with spin. DFT starts from a learned potential's guess (PET-MAD or PET-OMat) where that lies near the starting structure, and from the starting structure too where the guess goes far. A few collinear magnetic orders are tried wherever a moment survives, and the relaxation keeps the starting symmetry unless such an order lowers it. All this is at 0 K, for perfectly ordered crystals, without zero-point energy, spin–orbit coupling, a Hubbard U or long-range dispersion forces.", "caveats": ["Sm's empty 4f level may really lie below the conduction band, and narrow the gap.", "Holding 4f in the core can leave false steps in formation energy against La and Lu, which keep it in the valence. We haven't measured them in LDA. A frozen 4f shell overstates the lanthanides' contraction. In our r²SCAN tests against measured cells, insulators' volumes were typically 2% too large with Pr or Nd and 1 to 2% too small with Dy to Tm, against 0.5% too large with Y, La or Lu.", "Its PAW files were made for PBE, and in tests two programs' LDA formation energies typically differed by 0.01 eV per atom, and by 0.02 in oxides.", "Our PAW files hold the 4f electrons of Sm in the core, as those of a trivalent ion, so its 4f moments and levels are left out unless a method treats that shell by name."]}, "notes": ["Sm is calculated as trivalent, with its 4f electrons held in the core, so their moment and levels are left out. Its PAW file is pslibrary's, regenerated by Quantum ESPRESSO 7.5's atomic code with an added f projector that was set by agreement with VASP.", "Holding 4f in the core can leave false steps in formation energy against La and Lu, which keep it in the valence. We haven't measured them in LDA. A frozen 4f shell overstates the lanthanides' contraction. In our r²SCAN tests against measured cells, insulators' volumes were typically 2% too large with Pr or Nd and 1 to 2% too small with Dy to Tm, against 0.5% too large with Y, La or Lu. Sm's empty 4f level may really lie below the conduction band, and narrow the gap."], "values": {"volume_Å3_per_atom": 21.44, "density_g_per_cm3": 5.58, "formation_energy_eV_per_atom": -1.634, "band_gap_eV": 2.0, "least_direct_gap_eV": 2.05, "magnetic_order_without_4f_moments": "none"}, "structure": {"cell": {"a": 13.436, "b": 13.693, "c": 13.983}, "sites": [["Sm", "8b", 0.1021, 0.1745, 0], ["Sm", "8b", 0.103, 0.1093, 0.449], ["Sm", "8b", 0.1811, 0.1667, 0.7184], ["Sm", "8b", 0.1828, 0.3914, 0.4909], ["Ga", "8b", 0.0926, 0.3956, 0.2281], ["Sb", "8b", 0.1125, 0.4166, 0.7606], ["S", "4a", 0, 0, 0.007], ["S", "4a", 0, 0, 0.635], ["S", "8b", 0.0051, 0.1978, 0.8228], ["S", "8b", 0.0661, 0.2521, 0.578], ["S", "8b", 0.0813, 0.0938, 0.25], ["S", "8b", 0.1013, 0.4059, 0.9365], ["S", "8b", 0.1915, 0.3033, 0.1326], ["S", "8b", 0.1995, 0.4889, 0.3156], ["S", "8b", 0.2437, 0.2351, 0.3839], ["S", "8b", 0.2483, 0.0572, 0.0718]], "relaxed_in": "LDA", "starting_structure": "a measured one from the Crystallography Open Database", "before_relaxation": {"space_group": "Aea2", "cell": {"a": 13.64, "b": 13.983, "c": 14.166}, "sites": [["Sm", "8b", 0.101, 0.1722, 0], ["Sm", "8b", 0.1038, 0.1119, 0.4441], ["Sm", "8b", 0.1811, 0.1655, 0.7157], ["Sm", "8b", 0.1855, 0.391, 0.4881], ["Ga", "8b", 0.0925, 0.395, 0.2263], ["Sb", "8b", 0.1131, 0.421, 0.7585], ["S", "4a", 0, 0, 0.0058], ["S", "4a", 0, 0, 0.6374], ["S", "8b", 0.0054, 0.195, 0.8206], ["S", "8b", 0.068, 0.2527, 0.5737], ["S", "8b", 0.0819, 0.0933, 0.2454], ["S", "8b", 0.0998, 0.4109, 0.9306], ["S", "8b", 0.1901, 0.3033, 0.1315], ["S", "8b", 0.1982, 0.4878, 0.3125], ["S", "8b", 0.2464, 0.2344, 0.3826], ["S", "8b", 0.2498, 0.0571, 0.0682]]}}, "measured": ["Measured at an unlisted temperature: a = 13.640 Å, b = 13.983 Å and c = 14.166 Å (Chen et al., Journal of the American Chemical Society, 2011; COD 4105840). The relaxed volume is 4.8% smaller. In the measured cell, the relaxed fractional coordinates put every atom within 0.09 Å of its measured place."], "notes_on_the_results": {"notes": ["Relaxed Sm₄GaSbS₉: space group Aea2, 60 atoms in the primitive cell, 21.44 Å³ per atom, 5.58 g/cm³", "Neighbours: Sm1 has 7 S (6 at 2.70 to 2.83 and 1 at 3.29 Å) [1 more S at 3.68 Å]. Sm2 and Sm3 have 8 S (6 at 2.69 to 2.81 and 2 at 3.31 to 3.53 Å) [more S from 3.64 Å]. Sm4 has 8 S (7 at 2.69 to 3.01 and 1 at 3.66 Å). Ga has 4 S at 2.26 to 2.30 Å [GaS₄ tetrahedron, angles 105 to 112°]. Sb has 4 S (2 at 2.47, 1 at 2.61 and 1 at 2.82 Å) [SbS₄, all to one side, with angles of 79 to 158°]. S1 has 4 Sm (2 at 2.76 and 2 at 2.88 Å). S2 has 2 Ga at 2.30 Å (111° apart) and 4 Sm (2 at 3.31 and 2 at 3.53 Å). S3 has 1 Ga at 2.26 Å and 4 Sm (2 at 2.81 to 2.82 and 2 at 3.49 to 3.66 Å). S4, S9 and S10 have 4 Sm at 2.69 to 2.76 Å. S5 has 2 Sb at 2.47 and 2.61 Å and 2 Sm at 2.81 and 3.37 Å. S6 has 1 Sb at 2.47 Å and 4 Sm at 2.76 to 3.29 Å. S7 has 1 Ga at 2.27 Å and 3 Sm (1 at 2.80, 1 at 2.83 and 1 at 2.87 Å). S8 has 1 Ga at 2.28 Å, 2 Sm at 2.80 Å and 1 Sb at 2.82 Å. The shortest Sm–Sb distance is 3.59 Å, Sm–Ga 3.78 Å, Sb–Sb 3.79 Å, Ga–Ga 3.79 Å, Sm–Sm 3.93 Å and Ga–Sb 4.00 Å.", "Formation energy: −1.634 eV per atom, from rhombohedral Sm (space group R-3m), α-Ga (space group Cmce), rhombohedral Sb (space group R-3m) and orthorhombic S₈ (space group Fddd).", "Magnetism: no moments survive from a start with parallel spins. Sm's 4f moment is left out, since its 4f electrons are held in the core.", "Band gap (LDA): 2.00 eV, indirect, from a point near k = (0.33, 0, 0) to the zone-boundary point k = (0, 0, 1). The least direct gap is 2.05 eV, at a point near k = (0.22, 0, 0). Here k is in the reciprocal axes of the conventional cell."]}, "run_times": {"this_calculation": ["The learned potential PET-OMat, first guess at the structure, which DFT may not use (60 atoms): 10 s on 4 vCPUs (AMD EPYC).", "Our DFT code, LDA single point, 2 runs (60 atoms): 37 s (32 k-points) and 58 s (8 k-points, spin-polarised) on 16 vCPUs (AMD EPYC).", "Our DFT code, LDA relaxation (60 atoms, 8 k-points, 10 steps): 2.4 min on 16 vCPUs (AMD EPYC).", "Our DFT code, LDA single point with band energies, 2 runs (60 atoms, 8 k-points): 2.8 min (bands at 30 k-points) and 4.1 min (bands at 47 k-points) on 16 vCPUs (AMD EPYC).", "Together these used 2.9 vCPU-hours."]}}